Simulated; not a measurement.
{"formula": "Mg3IrGa", "space_group": "Pmmn", "property": "Mössbauer parameters", "of": {"nucleus": "193Ir"}, "method": {"name": "r²SCAN", "program": "dft", "known_error": "These runs use's own PAW data, which differ from the ground state's."}, "notes": ["Spin–orbit coupling is left out, which can move the gradients at and beside Ir. In our tests it moved some heavy elements' by next to nothing, and Bi's in Bi₂Se₃ by over half."], "values": {"sites": {"Ir": {"isomer_shift_mm_per_s": 0.56, "quadrupole_splitting_mm_per_s": 1.62, "Vzz_1e21_V_per_m2": 10.1, "asymmetry": 0.49, "Vzz_axis": "along b"}}}, "structure": {"origin_choice": 2, "cell": {"a": 4.48, "b": 7.923, "c": 5.209}, "sites": [["Mg", "2a", 0.25, 0.25, 0.2372], ["Mg", "4e", 0.25, 0.0592, 0.7047], ["Ir", "2b", 0.25, 0.75, 0.5083], ["Ga", "2b", 0.25, 0.75, 0.0335]], "relaxed_in": "r²SCAN", "starting_structure": "a calculated one from the Alexandria database"}, "ground_state": {"method": "r²SCAN", "program": "dft", "energy_above_hull_meV_per_atom": 85, "magnetic_order": "none"}, "notes_on_the_results": {"notes": ["The parameters are for atoms at rest. Velocities are for the γ ray of 73 keV. The splitting has the sign of eQVzz, for the ground level's tabulated quadrupole moment Q of +751 mb (Stone, IAEA, INDC(NDS)-0833, 2021).", "By Löwdin's projections in the DFT code, Ir's d orbitals hold 8.65 electrons, and dxy + dx²−y² − (dxz + dyz)/2 − dz² is −0.16, with z along the axis of Vzz. These counts move charge from anions to cations, so they compare only between sites with like neighbours, and to about 0.03 electron. A positive imbalance makes Vzz more positive, but uneven p orbitals, which aren't counted, often outweigh it.", "The isomer shift is against Ir metal, from the density at the nucleus by a straight line that is fitted to the measured shifts of 7 sites. So few sites make the known error itself unsure, and five of them are complex ions, which we calculated in salts of our own choice."]}, "run_times": {"this_property": ["r²SCAN single point with electric field gradients (10 atoms, 2,016 k-points): 3.3 min on 4 vCPUs (Intel Xeon).", "r²SCAN single point with electric field gradients on a coarser k-mesh as a check (10 atoms, 1,008 k-points): 51 s on 4 vCPUs (Intel Xeon).", "r²SCAN single point (10 atoms, 490 k-points): 32 s on 4 vCPUs (Intel Xeon).", "Together these used 19 vCPU-minutes."]}}